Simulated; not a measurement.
{"formula": "Nb3PdAu", "space_group": "I4mm", "property": "electric field gradients and quadrupole couplings", "method": {"name": "r²SCAN", "program": "our DFT code", "known_error": "These runs use's own PAW data, which differ from the ground state's."}, "notes": ["The gradients are for atoms at rest. Vzz is the tensor's principal value of largest size. A coupling is the size of eQVzz/h, for the isotope's tabulated quadrupole moment Q (Stone, IAEA, INDC(NDS)-0833, 2021). A site's number counts its element's sites in the structure's order.", "Spin–orbit coupling is left out, which can move the gradients at and beside Au. In our tests it moved some heavy elements' by next to nothing, and Bi's in Bi₂Se₃ by over half."], "caution": "Some of these results are doubtful; see the notes after them.", "structure": {"cell": {"a": 3.352, "c": 15.334}, "sites": [["Nb", "2a", 0, 0, 0], ["Nb", "2a", 0, 0, 0.2051], ["Nb", "2a", 0, 0, 0.6007], ["Pd", "2a", 0, 0, 0.7979], ["Au", "2a", 0, 0, 0.3992]], "relaxed_in": "r²SCAN", "starting_structure": "a guess, made by putting other elements into another crystal's structure, and relaxing or resizing it with learned potentials"}, "values": {"sites": {"Nb1": {"Vzz_1e21_V_per_m2": 1.75, "asymmetry": 0.0, "isotope": "93Nb", "quadrupole_coupling_size_MHz": 13.5, "highest_NQR_line_MHz": 2.26}, "Nb2": {"Vzz_1e21_V_per_m2": 0.16, "asymmetry": 0.0, "isotope": "93Nb", "quadrupole_coupling_size_MHz": 1.26, "highest_NQR_line_MHz": 0.209}, "Nb3": {"Vzz_1e21_V_per_m2": 6.64, "asymmetry": 0.0, "isotope": "93Nb", "quadrupole_coupling_size_MHz": 51.3, "highest_NQR_line_MHz": 8.56}, "Pd": {"Vzz_1e21_V_per_m2": -5.37, "asymmetry": 0.0, "isotope": "105Pd", "quadrupole_coupling_size_MHz": 85.7, "highest_NQR_line_MHz": 25.7}, "Au": {"Vzz_1e21_V_per_m2": -12.5, "asymmetry": 0.0, "Vzz_axis": "along c (towards a neighbouring Nb)", "isotope": "197Au", "quadrupole_coupling_size_MHz": 165, "highest_NQR_line_MHz": 82.6}}}, "ground_state": {"method": "r²SCAN", "program": "our DFT code", "energy_above_hull_meV_per_atom": 0, "magnetic_order": "none"}, "notes_on_the_results": {"notes": ["By Löwdin's projections in our DFT code, Au's d orbitals hold 9.56 electrons, and dxy + dx²−y² − (dxz + dyz)/2 − dz² is +0.04, with z along the axis of Vzz. These counts move charge from anions to cations, so they compare only between sites with like neighbours, and to about 0.03 electron. A positive imbalance makes Vzz more positive, but uneven p orbitals, which aren't counted, often outweigh it.", "The gradient at Pd is what is left of large parts that cancel. In our repeats of gradients over 0.3 × 10²¹ V/m² that passed our other checks, our DFT code's and VASP's sizes differed by over a quarter at 3 of 36 sites of Pd.", "The gradient at Au is less sure than the known error says. Those of linear gold(I) were 11 to 38% too small, and those of square-planar gold(III) up to 1.9 mm/s off, most of all where the measured one is near zero.", "At Nb1, Nb2, Nb3 and Pd, a coarser mesh of k-points may change the gradient by up to a quarter, or by 0.04 × 10²¹ V/m² where it is small."]}, "run_times": {"this_property": ["Our DFT code, r²SCAN single point with electric field gradients (5 atoms, 4,608 k-points): 43 s on 4 vCPUs (Intel Xeon).", "Our DFT code, r²SCAN single point with electric field gradients on a coarser k-mesh as a check (5 atoms, 2,352 k-points): 34 s on 4 vCPUs (Intel Xeon).", "Our DFT code, r²SCAN single point (5 atoms, 1,125 k-points): 20 s on 4 vCPUs (AMD EPYC).", "Together these used 6.5 vCPU-minutes."]}}